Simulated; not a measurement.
{"formula": "BaSi4O9", "space_group": "P-6c2", "property": "point defect", "of": {"defect": "C on O's site", "site": ["O", "6k", 0.4024, 0.2567, 0.25]}, "method": {"name": "r²SCAN supercell at one k-point, searched from several starting structures in PBEsol, relaxed in VASP, given its energies by single points in our DFT code, corrected for its size, and set against HSE06's band edges, with VASP's changes of energy in a larger supercell of 224 atoms", "program": "VASP 6.6.1 for the supercells' structures, with our DFT code for their energies, our DFT code for the band edges and the permittivity, and pydefect 0.10.1 for the correction", "known_error": "Twenty-four acceptors' levels were 0.26 eV from measured ones on average, and mostly too deep; formation energies were 0.5 eV off for Schottky and Frenkel pairs, nearly all in halides, and a like calculation of neutral oxygen vacancies was 0.8 eV off; those tests had no larger supercell, with which 21 acceptors' error fell from 0.22 to 0.16 eV. All those tests but the oxygen vacancies' had VASP's energies for the supercells, and not our DFT code's. The cells weren't relaxed again in our DFT code, which would usually change the energies only slightly. A capture's relaxation and emission peak are more sensitive to that."}, "notes": ["The remaining notes are on the crystal's structure and ground state.", "The gap in r²SCAN is typically 20 to 30% too narrow, by our tests."], "structure": {"cell": {"a": 6.511, "c": 9.376}, "sites": [["Ba", "2a", 0, 0, 0], ["Si", "2c", "1/3", "2/3", 0], ["Si", "6k", 0.4544, 0.0328, 0.25], ["O", "6k", 0.4024, 0.2567, 0.25], ["O", "12l", 0.1102, 0.4395, 0.107]], "relaxed_in": "r²SCAN", "starting_structure": "a calculated one from the Materials Project"}, "values": {"host_band_gap_eV": 6.19, "stable_charges": [4, 3, 2, 0, -1, -2], "further_charges_may_be_stable": true, "transition_levels": [{"charges": "+4/+3", "above_valence_band_eV": 1.35, "below_conduction_band_eV": 4.84}, {"charges": "+3/+2", "above_valence_band_eV": 1.82, "below_conduction_band_eV": 4.37}, {"charges": "+2/0", "above_valence_band_eV": 1.97, "below_conduction_band_eV": 4.22}, {"charges": "0/-1", "above_valence_band_eV": 3.02, "below_conduction_band_eV": 3.17}, {"charges": "-1/-2", "above_valence_band_eV": 4.63, "below_conduction_band_eV": 1.56}], "formation_energy_with_fermi_level_at_valence_band_top_eV": {"+4": -2.89, "+3": -1.54, "+2": 0.28, "+1": 3.15, "0": 4.22, "-1": 7.24, "-2": 11.87}, "formation_energy_with_fermi_level_in_mid_gap_eV": 4.14, "growth_for_these_energies": {"favours_the_defect": "most", "chemical_potentials_from_elements_at_0_K_eV": {"C": 0.0, "O": -4.23}, "in_equilibrium_with": ["the phases into which the crystal would decompose, in its place", "elemental C", "solid BaSi₂O₅ from the Materials Project", "solid SiC from the Materials Project"]}, "unpaired_electrons": {"+4": 0, "+3": 1, "+2": 0, "0": 2, "-1": 1, "-2": 0}, "capture_of_a_carrier": {"charge_before": 0, "captures": "electron", "zero_phonon_line_eV": 3.17, "relaxation_energy_eV": null, "mean_phonon_energy_meV": null, "huang_rhys_factor": null, "classical_barrier_to_nonradiative_capture_eV": null, "emission_peak_if_radiative_eV": null, "emission_width_at_300_K_eV": null}}, "ground_state": {"method": "r²SCAN", "program": "our DFT code", "energy_above_hull_meV_per_atom": 9, "magnetic_order": "none"}, "notes_on_the_results": {"notes": ["Charges from +4 to −2 were calculated, in a supercell of 84 atoms whose images lie 11.3 Å apart. There, at one mean-value k-point, away from Γ, VASP relaxed 64 defect structures with PBEsol, and then, with r²SCAN, the best at each charge that the defect held. A relaxation stops, often at its first step in the second functional, once it is predicted to gain under 4 meV more in the first or 8 meV in the second, and that gain is counted. One that runs out of steps may have up to 50 meV left. The size correction (after Kumagai and Oba) uses a static permittivity of 7.6 to 8.3 by axis. Each of two sites of O had its own search through the charges. The numbers here are for the site O1, on which the defect costs least in r²SCAN, to within 0.05 eV, at a charge of 0.", "Aligned by the mean electrostatic potential, HSE06's valence-band top lies 0.87 eV below r²SCAN's, and its conduction-band bottom 0.32 eV above r²SCAN's, whose gap is 5.00 eV with the supercell's settings. Unless it is said below, a deep level stays put while those edges move, so its depth changes by that edge's shift.", "The formation energies and levels are from single points in our DFT code with r²SCAN, at the same k-point, on the structures that VASP relaxed: the perfect cell's and the defect's at charges of +4, +3, +2, +1, 0, −1 and −2. The elements' energies are our DFT code's too, as the chemical potentials are. The structures, the spins, the orbitals that decide which states count, the changes in the larger supercell and the relaxation that follows a capture are VASP's. So are r²SCAN's own gap and band edges above. Any other structure's energy is VASP's, plus the two codes' difference at the nearest of those charges.", "With r²SCAN, VASP also relaxed the states that are stable or nearly so in a larger supercell, of 224 atoms whose images lie 14.7 Å apart, and corrected them likewise. That changed their energies by +0.91 eV at +4, +0.27 eV at +3, −0.01 eV at +2, −0.20 eV at +1, 0.00 eV at 0, −0.02 eV at −1 and +0.06 eV at −2. The results include those changes, while the structures, the relaxation that follows a capture and any other state's energy are the first cell's. Counting from the valence-band top, the first cell alone gave (+4/+3) at 1.99 eV; (+3/0) at 2.01 eV; (0/−1) at 3.03 eV; (−1/−2) at 4.56 eV. A still larger cell might move (+4/+3) by up to as much again, either way.", "The level (+2/0) takes more than one electron at once (negative U), and there the charge +1 lies 0.89 eV higher.", "At a charge of −2, it has 2 Si at 1.72 Å, where O had 2 Si at 1.65 Å, and lies 0.4 Å off the site. At a charge of −1, with one unpaired electron and 72% of the atoms' spin on one C, it has 2 Si at 1.77 Å, where O had 2 Si at 1.65 Å, and lies 0.3 Å off the site. At a charge of 0, with two unpaired electrons and 75% of the atoms' spin on one C, it has 2 Si at 1.79 Å, where O had 2 Si at 1.65 Å. At a charge of +2, it has 1 O at 1.23 Å, where O had 2 Si at 1.65 Å (of which 2 Si are now 1.92 to 2.03 Å away), and lies 0.9 Å off the site, and one O atom has moved 1.2 Å towards the defect's site. At a charge of +3, with one unpaired electron and 80% of the atoms' spin on one C and one O, it has 1 O at 1.21 Å, where O had 2 Si at 1.65 Å (of which 2 Si are now 1.92 to 3.08 Å away), and lies 0.4 Å off the site, and one Si atom has moved 1.4 Å away from the defect's site.", "These energies put the crystal 9 meV per atom above its competing phases of other formulas, which is within the functional's error, so it is taken as level with them, which narrows the chemical potentials' range or fixes them.", "At a charge of 0 the defect can capture an electron from the conduction-band bottom, which frees 3.17 eV. The energy that the atoms then give to phonons is too sensitive to the small forces that were left on the initial structure, so it isn't given, and nor is what follows from it. Any error in HSE06's gap passes into these energies.", "The levels on the other site are only for information, and are from r²SCAN's energies in the first supercell, counted from HSE06's valence-band top. On O2 it costs 0.16 eV more in mid-gap, and has (+2/+1) at 2.49 eV; (+1/−1) at 3.45 eV; (−1/−2) at 4.24 eV.", "O₂ is taken as no richer than at 1000 K and 1 bar, and all else is at 0 K. With the Fermi level less than 0.72 eV above the valence-band top, or less than 0.25 eV below the conduction-band bottom, its energy is below zero, so it would form until it had pushed the Fermi level back.", "The size correction reaches 2.4 eV in the first supercell, so the energy at a charge of +4 and +3 is less sure. Its structure at a charge of +4 isn't described here, and may differ by bonds that are broken or made. No charge more positive than +4 was calculated, though it may reach one, so a level may be missing, and the formation energy too high. Each charge's spin was chosen in PBEsol, at a k-point that splits degenerate levels, so a higher one may be the true one. Only the nearest neighbours are listed, so longer bonds may be left out. An element's sites are numbered in the order in which the structure lists them. HSE06 often makes so wide a gap too narrow, by a few tenths of an eV or, in the widest, by over 2 eV, so levels may lie further from one edge or both than is given, and one just inside the true gap may be missed. The edges' error also passes into the formation energies of charged states, and of those with a shallow or localised carrier."]}, "run_times": {"this_property": ["Our DFT code, r²SCAN single point, 9 runs: from 16 s (28 atoms, 48 k-points) to 62 s (84 atoms, 1 k-point, spin-polarised, charged cell) on 4 vCPUs (Intel Xeon), summing to 6.1 min.", "Our DFT code, HSE06 single point with band energies (28 atoms, 18 k-points, bands at 2 k-points): 70 s on 16 vCPUs (AMD EPYC).", "Our DFT code, r²SCAN single point with band energies (28 atoms, 75 k-points, bands at 4 k-points): 17 s on 4 vCPUs (AMD EPYC).", "Our DFT code, r²SCAN DFPT Γ-point phonons, permittivity and Born charges with their ground state (28 atoms, 48 k-points, further k-points of its own for the field's response): 5 s on one H100 GPU.", "pydefect, finite-size charge corrections, 64 runs: 2 to 4 s each on 4 vCPUs, summing to 2.3 min.", "Its runs, timed or not, include those on the perfect crystal, and any on an element, but not those behind its hull of competing phases."]}}